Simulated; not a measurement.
{"formula": "GaAlAs2", "space_group": "P-4m2", "property": "a dopant's or impurity's charge states, levels and formation energy", "of": {"defect": "La on Al's site"}, "series": ["Guests on Al's site in GaAlAs2 (P-4m2)", "La on Al's site in different crystals"], "results": {"r²SCAN": {"method": {"name": "r²SCAN supercell at one k-point, searched from several starting structures in PBEsol, corrected for its size, and set against HSE06's band edges", "program": "VASP 6.6.1 for the supercells and the alignment of the band edges, and our DFT code for the host's permittivities, gap in HSE06 and competing phases, with our own scripts for the search, the relaxations and the size correction", "known_error": "As it's run here, against 16 measured levels of s and p elements on a site (12 in Si or Ge), this method was 0.09 eV off on average, or 7% of the gap (34% at worst), where guessing mid-gap is 31% off. That passed our mark. It gave no value for 2 more. The tests of the method as it's run here weren't blind: the calculation, and our rules for which values count, were refined after results on those cases had been seen, though nothing was fitted to them. Formation energies were checked only for 8 interstitial 3d metals in Si, and were 0.43 eV (16%) from measured ones on average, and mostly too low.", "formation_energies": "They are VASP's, and aren't shifted to our DFT code's, since no repeat in that code gave one. Only one of the host's elements is set by our DFT code's formation energy of the host. VASP's PAW files here are lighter, and on 247 binary compounds such files' formation energies differed from our DFT code's by 2% on average, but by up to 0.6 eV an ion in oxides."}, "values": {"stable_charges": null, "transition_levels": null, "formation_energy_with_fermi_level_at_valence_band_top_eV": null, "formation_energy_with_fermi_level_in_mid_gap_eV": null}}, "HSE06": {"method": {"name": "HSE06 supercell at one k-point, with the atoms relaxed from where r²SCAN left them after a search in PBEsol, and corrected for its size", "program": "Our DFT code, after the semilocal runs in VASP 6.6.1, with our own scripts for the search, the relaxations and the size correction", "known_error": "As it's run here, against 18 measured levels of s and p elements on a site (13 in Si or Ge), this method was 0.08 eV off on average, or 9% of the gap (36% at worst), and mostly too high, where guessing mid-gap is 32% off. That passed our mark. The tests of the method as it's run here weren't blind: the calculation, and our rules for which values count, were refined after results on those cases had been seen, though nothing was fitted to them."}, "values": {"stable_charges": null, "transition_levels": null}}, "DD-RSH-CAM": {"method": {"name": "DD-RSH-CAM supercell at one k-point, with the atoms relaxed from where r²SCAN left them after a search in PBEsol, and corrected for its size", "program": "Our DFT code, after the semilocal runs in VASP 6.6.1, with our own scripts for the search, the relaxations and the size correction", "known_error": "As it's run here, against 16 measured levels of s and p elements on a site (13 in Si or Ge), this method was 0.10 eV off on average, or 10% of the gap (42% at worst), and mostly too high, where guessing mid-gap is 31% off. That passed our mark. It gave no value for 2 more. The tests of the method as it's run here weren't blind: the calculation, and our rules for which values count, were refined after results on those cases had been seen, though nothing was fitted to them."}, "values": {"stable_charges": null, "transition_levels": null}}}, "agreement": "No functional gave this defect settled charges or levels, so there are none to compare.", "explaining_quantities": {"about": "These are for the first supercell, and the charges that came out stable, except those whose energy is only an estimate. Each functional relaxes from the last one's structure, and stops once it's predicted to gain under 8 meV more (16 in r²SCAN, after its first step), so distances may be a few hundredths of an Å off its own minimum, or still the last one's. One k-point can split bonds that should be equal, by as much as 6% for a soft centre in a narrow gap, and so a splitting of that size doesn't show a real distortion. A guest's move off its site may be false too. Orbitals are Kohn–Sham ones at the supercell's one k-point, which misses the band edges, and count from that functional's own valence-band top with no correction for the cell's charge, so they aren't transition levels. The nearest atoms needn't all be bonded.", "host_band_edges_on_r²SCAN's_structure_with_the_mean_potentials_aligned": {"r²SCAN": {"valence_band_top_eV": 0.0, "conduction_band_bottom_eV": 1.45}, "HSE06": {"valence_band_top_eV": -0.2, "conduction_band_bottom_eV": 1.65}}, "r²SCAN": {"moments_and_shares": "within VASP's atomic spheres", "nearest_atoms_of_the_replaced_atom_Å": {"As": [2.45, 2.45, 2.46, 2.45]}, "by_charge": {"0": {"is_settled": false, "nearest_atoms_Å": {"As": [2.77, 2.78, 2.8, 3.2], "Ga": [3.34, 3.37], "Al": [3.35]}, "guest_off_its_site_Å": 1.02, "largest_move_of_a_host_atom_Å": 0.49, "the_cell's_moment_μB": 0, "highest_filled_orbital": {"eV": 0.0, "percent_on_the_guest": 12}, "lowest_empty_orbital": {"eV": 2.07, "percent_on_the_guest": 10}}}}, "HSE06": {"moments_and_shares": "Hirshfeld's and Voronoi's, in our DFT code", "nearest_atoms_of_the_replaced_atom_Å": {"As": [2.45, 2.45, 2.46, 2.45]}, "by_charge": {"+2": {"is_settled": false, "nearest_atoms_Å": {"As": [2.8, 2.8, 2.98, 2.99]}, "guest_off_its_site_Å": 0.93, "largest_move_of_a_host_atom_Å": 0.77, "the_cell's_moment_μB": 0, "highest_filled_orbital": {"eV": -0.35, "percent_on_the_guest": 1}, "lowest_empty_orbital": {"eV": 0.54, "percent_on_the_guest": 7}}, "0": {"is_settled": false, "nearest_atoms_Å": {"As": [2.78, 2.78, 2.8, 3.13], "Al": [3.37], "Ga": [3.39, 3.42]}, "guest_off_its_site_Å": 0.95, "largest_move_of_a_host_atom_Å": 0.49, "the_cell's_moment_μB": 0, "highest_filled_orbital": {"eV": -0.06, "percent_on_the_guest": 7}, "lowest_empty_orbital": {"eV": 2.42, "percent_on_the_guest": 4}}}}, "DD-RSH-CAM": {"moments_and_shares": "Hirshfeld's and Voronoi's, in our DFT code", "nearest_atoms_of_the_replaced_atom_Å": {"As": [2.45, 2.45, 2.45, 2.45]}, "by_charge": {"+2": {"is_settled": false, "nearest_atoms_Å": {"As": [2.81, 2.81, 2.98, 2.99]}, "guest_off_its_site_Å": 0.95, "largest_move_of_a_host_atom_Å": 0.78, "the_cell's_moment_μB": 0, "highest_filled_orbital": {"eV": -0.34, "percent_on_the_guest": 1}, "lowest_empty_orbital": {"eV": 0.7, "percent_on_the_guest": 7}}, "0": {"is_settled": false, "nearest_atoms_Å": {"As": [2.78, 2.78, 2.8, 3.12], "Al": [3.36], "Ga": [3.38, 3.41]}, "guest_off_its_site_Å": 0.97, "largest_move_of_a_host_atom_Å": 0.51, "the_cell's_moment_μB": 0, "highest_filled_orbital": {"eV": -0.04, "percent_on_the_guest": 7}, "lowest_empty_orbital": {"eV": 2.49, "percent_on_the_guest": 5}}}}}, "structure": {"host": {"relaxed_in": "r²SCAN", "relaxed_by": "our DFT code", "cell": {"a": 4.014, "c": 5.669}, "sites": [["Ga", "1a", 0, 0, 0], ["Al", "1c", 0.5, 0.5, 0.5], ["As", "2g", 0, 0.5, 0.2507]], "starting_structure": "an ordered model of a disordered alloy, made by putting other elements into a structure from the Materials Project or the Crystallography Open Database and relaxing it with the learned potential PET-OMat"}, "defect_in_r²SCAN": {"supercell_vectors_Å": [[-4.014, -8.028, -5.669], [4.014, -8.028, 5.669], [-8.028, 4.014, 5.669]], "the_16_nearest_atoms_from_the_guest_by_charge_Å": {"0, not settled": [["As", -1.0, -2.37, 1.05], ["As", -0.95, 2.4, 1.03], ["As", 1.47, 0.01, -2.39], ["As", -2.6, -0.02, -1.87], ["Ga", 1.11, -2.14, 2.31], ["Al", 3.27, 0.04, -0.72], ["Ga", 1.13, 2.19, 2.3], ["As", 3.08, -1.98, 0.75], ["As", 3.07, 2.03, 0.75], ["As", 1.15, 0.04, 3.58], ["Al", -0.79, -4.13, -0.54], ["Al", -0.79, 4.14, -0.58], ["Ga", -2.95, 2.06, 2.32], ["Ga", 1.19, -2.07, -3.57], ["Ga", 1.23, 2.07, -3.59], ["Ga", -3.0, -2.09, 2.38]]}}}, "notes": {"on all the methods": ["Charges from +2 to −4 were calculated, in a supercell of 48 atoms whose images lie 10.6 Å apart. There, at one mean-value k-point, away from Γ, VASP relaxed 33 defect structures with PBEsol, and then, with r²SCAN, the best at each charge that the defect held. A relaxation stops, often at its first step in the second functional, once it is predicted to gain under 4 meV more in the first or 8 meV in the second (16 after its first step), and that gain is counted. One that runs out of steps may have up to 50 meV left. The size correction (after Kumagai and Oba) uses a static permittivity of 11.8.", "An electron that might trap itself beside it wasn't sought.", "Only the nearest neighbours are listed, so longer bonds may be left out.", "Every value leaves out spin–orbit coupling, which in r²SCAN narrows the host's gap by 0.10 eV (7%).", "The host was relaxed with its symmetry kept. On a coarser k-mesh that both codes took, VASP's gap with the supercell's PAW files differs from our DFT code's in HSE06 by −0.003 eV (−0.2%), and in DD-RSH-CAM by −0.003 eV (−0.2%).", "DD-RSH-CAM's share of exact exchange comes from the electronic permittivity in r²SCAN, and wasn't made self-consistent. Fitted to the screening in the random-phase approximation on r²SCAN's bands, its inverse range is 1.20 Å⁻¹.", "The search can miss a lower structure. In the quickest 59 settled defects of a random sample, twelve further random starting structures at each charge that they held lowered the least energy at some Fermi level by over 0.1 eV in 8, in r²SCAN's first supercell, and by up to 1.3 eV (26% of that gap). This record's search had no such random structures.", "These energies are the first supercell's alone, at one k-point. ", "To scale any error here, 0.1 eV is 5.4% of this crystal's gap in HSE06. The tests and other runs of ours that the methods' notes cite mostly used earlier builds of the programs."], "on r²SCAN": ["The band edges are HSE06's, by our DFT code, 1.8 eV apart, with the top placed by VASP. Aligned by the mean electrostatic potential, HSE06's valence-band top lies 0.20 eV below r²SCAN's, and its conduction-band bottom 0.19 eV above r²SCAN's, whose gap is 1.45 eV with the supercell's settings. Unless it is said below, a deep level stays put while those edges move, so its depth changes by that edge's shift.", "The defect's levels aren't settled, since the search for a trapped hole found, as its lowest, one that has at most a quarter of its orbital on any one atom, and whose depth this method can't give.", "What follows is what came out all the same, and none of it is settled. The states that are counted give no level in the gap.", "At a charge of 0, it has 4 As at 2.77 to 3.20 Å, 2 Ga at 3.34 to 3.37 Å and 1 Al at 3.35 Å, where Al had 4 As at 2.45 Å, and lies 1.0 Å off the site.", "At a charge of +2 it can rearrange, but the best such structure that was found misses being stable by 0.18 eV where it comes nearest: it has 4 As at 2.79 to 3.01 Å, where Al had 4 As at 2.45 Å, and lies 0.9 Å off the site, and 2 As atoms have moved 0.7 to 0.8 Å away from the defect's site.", "Formation energy, not settled: 2.81 eV with the Fermi level in mid-gap (2.81 eV at the valence-band top and 2.81 eV at the conduction-band bottom), under the conditions of growth that favour the defect most, with chemical potentials, counted from the elements at 0 K, of −3.61 eV for La and −1.22 eV for Al, in equilibrium with solid AlAs from the Materials Project and solid LaAs from the Materials Project. These energies put the crystal 4 meV per atom above its competing phases of other formulas, which is within the functional's error, so it is taken as level with them, which narrows the chemical potentials' range or fixes them.", "Where La has a partly filled d or f shell, its levels are less sure, since r²SCAN misplaces such a shell.", "These further numbers aren't settled. A state at a charge of +1 isn't counted, since a carrier might trap itself more deeply. If it is counted, then by r²SCAN's own states, at +2, +1, 0, −1, −2, −3 and −4, (+1/0) lies 0.01 eV above the valence-band top. A carrier in a wide orbital is counted from its band edge there, and moves with it from r²SCAN to HSE06. The energy of a hole in a wide orbital depends on the cell. At its one k-point, the perfect crystal's highest filled level lies 0.13 eV below the valence-band top. At a charge of +1 the search for a trapped hole found one that is bound by 0.24 eV, but only 23% of it lies on its leading atom. The distortion that traps the hole costs 0.27 eV, so that its light would peak at 1.33 eV.", "The chemical potentials rest on energies at 0 K in r²SCAN, by our DFT code, of the elements, the host and any competing phases, each relaxed within its symmetry and searched for lower magnetic states in small cells. Those phases were picked from lists of known and predicted crystals by earlier calculations and learned potentials' estimates, so one may have been missed. Unmeasured cells that seem to be only the host with a little of the guest weren't counted.", "The formation energy depends only on the difference between the two chemical potentials, and other pairs may give the same."], "on HSE06": ["The defect's levels aren't settled, since the search for a trapped hole found, as its lowest, one that has at most a quarter of its orbital on any one atom, and whose depth this method can't give. What follows is what came out all the same, and none of it is settled.", "Our DFT code then relaxed the perfect cell and seven of the defect's structures in HSE06, on the same lattice. The perfect cell's atoms hardly moved. The valence-band top and the gap of 1.85 eV are HSE06's by our DFT code for the crystal's own cell, whose atoms were relaxed likewise, but on a k-mesh and with its symmetry kept. That hardly changed the gap.", "At each structure's end our DFT code searched for a lower electronic state, with the net spin free. The atoms were held in that search, so it can miss a state that is lower only once they have moved. For the states that count it found none more than 0.03 eV lower.", "As the Fermi level rises through the gap, the defect's charge goes from +2 to 0. (+2/0) lies 0.01 eV above the valence-band top and 1.84 eV below the conduction-band bottom. It takes more than one electron at once, and there the charge +1 lies at most 0.01 eV higher (which is what a free hole adds to the charge of 0), so the size of any negative U isn't known.", "Counting from the valence-band top, the study from r²SCAN's energies, in the same gap, has no level in the gap.", "At a charge of 0, it has 4 As at 2.78 to 3.13 Å and 1 Al at 3.37 Å, where Al had 4 As at 2.45 Å, and lies 1.0 Å off the site. At a charge of +2, it has 4 As at 2.80 to 2.99 Å, where Al had 4 As at 2.45 Å, and lies 0.9 Å off the site, and 2 As atoms have moved 0.7 to 0.8 Å away from the defect's site.", "The defect's own relaxation in HSE06 gained 0.02 eV at +2, 0.03 eV at 0, 0.01 eV at −1, 0.02 eV at −2, 0.01 eV at −3 and 0.01 eV at −4. At a charge of +2 a carrier has a wide orbital, which in so small a cell gains up to 0.12 eV too much by exchange with itself, so it may be bound that much less.", "Where La has a partly filled d or f shell, its levels are less sure, since its starting structures and spins come from semilocal functionals, and a hybrid too can misplace such a shell. That near the valence-band top, and at so high a charge, (+2/0) may not lie in the gap at all, given the error of the correction for the cell's size.", "These further numbers aren't settled. A state at a charge of +1 isn't counted, since a carrier is held only weakly or loosely, and a distortion that wasn't calculated might trap it. If it is counted, then by HSE06's own states, at +2, +1, 0, −1, −2, −3 and −4, (+1/0) lies 0.11 eV above the valence-band top.", "This La has no valence electron left to give once the defect's charge is 0, so at +2 the further holes are on the host's atoms."], "on DD-RSH-CAM": ["The defect's levels aren't settled, since the search for a trapped hole found, as its lowest, one that has at most a quarter of its orbital on any one atom, and whose depth this method can't give. What follows is what came out all the same, and none of it is settled.", "Our DFT code then relaxed the perfect cell and seven of the defect's structures in DD-RSH-CAM, on the same lattice. The perfect cell's atoms moved by up to 0.01 Å, which gained 0.01 eV, and the defect's structures were given the same moves beforehand. The valence-band top and the gap of 2.01 eV are DD-RSH-CAM's by our DFT code for the crystal's own cell, whose atoms were relaxed likewise, but on a k-mesh and with its symmetry kept. That narrowed the gap by 0.01 eV. DD-RSH-CAM's share of exact exchange falls from 100% at short range to 10% at long range, which is the inverse of the crystal's electronic permittivity, and is half way between at 0.4 Å.", "At each structure's end our DFT code searched for a lower electronic state, with the net spin free. The atoms were held in that search, so it can miss a state that is lower only once they have moved. At a charge of −3 that search, which begins afresh, ended 0.03 eV higher, so it says little of the state that counts.", "As the Fermi level rises through the gap, the defect's charge goes from +2 to 0. (+2/0) lies 0.09 eV above the valence-band top and 1.92 eV below the conduction-band bottom. It takes more than one electron at once, and there the charge +1 lies at most 0.09 eV higher (which is what a free hole adds to the charge of 0), so the size of any negative U isn't known.", "Counting from the valence-band top, the study from r²SCAN's energies, in HSE06's gap of 1.8 eV, has no level in the gap.", "At a charge of 0, it has 4 As at 2.78 to 3.12 Å, 1 Al at 3.36 Å and 1 Ga at 3.38 Å, where Al had 4 As at 2.45 Å, and lies 1.0 Å off the site. At a charge of +2, it has 4 As at 2.81 to 2.99 Å, where Al had 4 As at 2.45 Å, and lies 1.0 Å off the site, and 2 As atoms have moved 0.7 to 0.8 Å away from the defect's site.", "The defect's own relaxation in DD-RSH-CAM gained 0.02 eV at +2, 0.03 eV at 0, 0.02 eV at −1, 0.02 eV at −2, 0.01 eV at −3 and 0.02 eV at −4. At a charge of +2 a carrier has a wide orbital, which in so small a cell gains up to 0.19 eV too much by exchange with itself, so it may be bound that much less.", "Where La has a partly filled d or f shell, its levels are less sure, since its starting structures and spins come from semilocal functionals, and a hybrid too can misplace such a shell. That near the valence-band top, and at so high a charge, (+2/0) may not lie in the gap at all, given the error of the correction for the cell's size.", "These further numbers aren't settled. A state at a charge of +1 isn't counted, since a carrier is held only weakly or loosely, and a distortion that wasn't calculated might trap it. If it is counted, then by DD-RSH-CAM's own states, at +2, +1, 0, −1, −2, −3 and −4, (+2/+1) lies 0.01 eV above the valence-band top, and (+1/0) lies 0.17 eV above the valence-band top. The energy of a hole in a wide orbital depends on the cell. At its one k-point, the perfect crystal's highest filled level lies 0.16 eV below the valence-band top, and the hole gains up to 0.19 eV by exchange with itself.", "This La has no valence electron left to give once the defect's charge is 0, so at +2 the further holes are on the host's atoms."]}, "run_times": ["HSE06 single point, with a search for lower states, in our DFT code (48 atoms): 100 s on 8 vCPUs (AMD EPYC).", "HSE06 relaxation, with a search for lower states, in our DFT code, 8 runs (48 atoms): 65 to 843 s each on 8 vCPUs (AMD EPYC, Intel Xeon).", "HSE06 band edges of the host in our DFT code (4 atoms): 5 s on 16 vCPUs (AMD EPYC).", "HSE06 relaxation of the host's own cell in our DFT code (4 atoms): 9 s on 8 vCPUs (AMD EPYC).", "HSE06 band edges of the host in our DFT code (4 atoms): 15 s on 8 vCPUs (Intel Xeon).", "DD-RSH-CAM single point, with a search for lower states, in our DFT code (48 atoms): 183 s on 8 vCPUs (AMD EPYC).", "DD-RSH-CAM relaxation, with a search for lower states, in our DFT code, 8 runs (48 atoms): 120 to 2,471 s each on 8 vCPUs (AMD EPYC, Intel Xeon).", "DD-RSH-CAM band edges of the host in our DFT code (4 atoms): 6 s on 16 vCPUs (AMD EPYC).", "DD-RSH-CAM relaxation of the host's own cell in our DFT code (4 atoms): 11 s on 8 vCPUs (AMD EPYC).", "DD-RSH-CAM band edges of the host in our DFT code (4 atoms): 22 s on 8 vCPUs (Intel Xeon)."]}